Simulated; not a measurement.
{"formula": "Y5Ge2O12", "space_group": "C2/m", "property": "plasma frequency and Fermi velocity", "method": {"name": "r²SCAN", "program": "The DFT code and BoltzTraP2 26.3.1", "known_error": "In our tests on 28 metals, its plasma frequencies missed the measured ones by 13% in the median and were mostly too high, most of all in the magnets Fe and FeSn, at 1.7 and 2.6 times the measured."}, "notes": ["BoltzTraP2 interpolated the bands from 1690 irreducible k-points. The sums over the Fermi surface are at 300 K, without spin–orbit coupling. The plasma frequency is Drude's, unscreened. All electrons are taken to have one mean free path λ, which isn't calculated. Correlations that make electrons heavier are left out.", "These are the figures of the magnetic order that is given, and can change much with that order.", "The remaining notes are on the crystal's structure and ground state.", "Without a U, r²SCAN can turn an insulating oxide or halide with moments into a metal.", "r²SCAN can give a metal moments that are too large, or that the real one lacks, and can choose the wrong order."], "values": {"plasma_frequency_eV": 0.91, "rms_fermi_velocity_1e5_m_per_s": 0.95, "resistivity_times_mean_free_path_1e-16_ohm_m2": 64.5, "lowest_plasma_frequency_eV": 0.64, "highest_plasma_frequency_eV": 1.27, "resistivity_times_mean_free_path_along_best_axis_1e-16_ohm_m2": 39.3, "resistivity_times_mean_free_path_along_worst_axis_1e-16_ohm_m2": 102, "spin_polarisation_of_current_percent": -100}, "structure": {"cell": {"a": 12.229, "b": 5.727, "c": 7.209, "beta": 107.14}, "sites": [["Y", "2a", 0, 0, 0], ["Y", "4i", 0.3059, 0, 0.1428], ["Y", "4i", 0.3061, 0, 0.6637], ["Ge", "4h", 0, 0.2453, 0.5], ["O", "4i", 0, 0, 0.6775], ["O", "4i", 0.4995, 0, 0.6786], ["O", "8j", 0.1531, 0.2495, 0.0757], ["O", "8j", 0.1591, 0.2594, 0.5801]], "relaxed_in": "r²SCAN", "starting_structure": "a calculated one from the Alexandria database"}, "ground_state": {"method": "r²SCAN", "program": "dft", "energy_above_hull_meV_per_atom": 36, "magnetic_order": "ferromagnetic", "kind_of_order_is_decided_in_this_method": false}, "notes_on_the_results": {"notes": ["The plasma frequency is 1.27 eV along b, 0.68 at 12° from the normal to the ab plane and 0.64 at 12° from a, with a root mean square of 0.91.", "The resistivity times λ is 39.3 × 10⁻¹⁶ Ω m² along b, 88.4 at 3° from the normal to the ab plane and 102 at 3° from a, with a harmonic mean of 64.5.", "The mean plasma frequency is 0.02 eV for the majority spin and 0.91 eV for the minority spin, which add in squares. In these sums the two spins have 0.00 and 0.44 states per eV and atom. With one relaxation time, the current's spin polarisation is 100%, in favour of the minority spin."]}, "run_times": {"this_property": ["r²SCAN single point with band energies, 10 runs (19 atoms, 450 k-points, spin-polarised): from 59 s (bands at 86 k-points) to 4.2 min (bands at 320 k-points) on 16 vCPUs, summing to 21 min.", "BoltzTraP2, band interpolation and Boltzmann transport, 4 runs (19 atoms): from 4 s (13 bands, 86 irreducible k-points) to 19 s (14 bands, 1,690 irreducible k-points) on 4 vCPUs (Intel Xeon), summing to 35 s.", "Together these used 5.5 vCPU-hours."]}}